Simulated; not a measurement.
{"title": "The residual resistivity of TiSi2 (C49) with O between the sites, 3.0 for each 100 of all its sites", "composition, at.%": {"Ti": 32.4, "Si": 64.7, "O": 2.9}, "the perfect crystal": "TiSi2 (C49), Cmcm (63)", "series": ["The residual resistivity of TiSi2 (C49) with O between the sites", "The residual resistivity of TiSi2 (C49) with defects, about 3 for each 100 of all the crystal's sites", "The residual resistivity of conductors with O between the sites, about 3 for each 100 of all the crystal's sites"], "method": "The Kubo–Greenwood formula, summed by our own script on the levels and velocities of plane-wave PAW DFT in VASP 6.6.1, in r²SCAN, PBEsol and LDA, all on structures that PBEsol relaxed at 520 eV on 2×2×2 k-points. Each method has one self-consistent run on each cell, on 8 other inequivalent k-points, at 400 eV, with a Gaussian smearing of 0.1 eV and the PBE PAW datasets O, Si and Ti_pv. The runs have no spin, and no moments were tried. A periodic cell conducts perfectly by itself, so each one's conductivity, as a mean over directions, was summed with an added scattering rate η of 0.1 to 0.5 eV (a Lorentzian's half width), and fitted to 1/(ρ + aη) + cη. The result is the cells' mean ρ, and the extrapolation is our own. The atoms are at rest, so it leaves out phonons, as well as grain boundaries, surfaces, spin–orbit coupling and localisation beyond the cell.", "structures found by": "Three supercells of different shapes each had 66 Ti and 132 Si sites. In each, 6 O atoms were put at random, but at least 2.45 Å apart, on images of one place. That place is the lowest that the learned potential PET-MAD found for a lone one, by relaxing it from 8 holes and points between neighbours. Each cell was shaken and relaxed on PET-MAD, and PBEsol then relaxed its atoms and its cell. The disorder is frozen in, and wasn't annealed. We didn't calculate whether the crystal would hold so much, or would hold it in this form, so a real film may instead have other defects, clusters or a second phase.", "our tests": "We compared about 680 of our results with about 3 defects for each 100 sites, in PBEsol, with the dilute limit by another method and program, which they needn't match exactly. In hosts with ample carriers, about 530 defects with no spin gave a median of 0.99 times that limit, with four fifths between 0.78 and 1.22 times, and all between 0.3 and 2.5. Another 70 weak scatterers, whose limit is under 5 µΩ·cm, gave 0.8 to 2.3 times, and 34 that were run with spin 0.2 to 1.9. In semimetals and other hosts with few carriers, 46 gave 0.1 to 3.3 times. That leaves out the cases that we call unresolved and ten whose guests lay in another place, and no larger amount was compared. The functionals share these errors, so their spread is no bound on them.", "lab check": "This method narrowly passed its lab check on crystals. r²SCAN (or PBEsol, for three with moments) was off by a factor of 1.32 on average, where our limit for passing is 1.35, against the measured residual resistivities of 21 crystals with 2 to 26% of vacancies or solutes. It gave 0.6 to 1.3 times the measured value, but 3.5 times for one nitride whose perfect crystal is unstable. It put in the right order all ten pairs that differ only in amount, and whose measured values differ by over 20%. None had interstitials or exchanged atoms, and none was of NiAl, TiN, Ru, Mo, Rh or Ir.", "doubts": ["Some of these results are doubtful; see the notes after them."], "results": {"r²SCAN": {"the residual resistivity, in µΩ·cm": 89.6, "the same from each cell alone, µΩ·cm": [86.7, 105, 76.9], "the same from η of 0.2 to 0.6 eV, µΩ·cm": 105, "the same for the perfect crystal, which should give zero, µΩ·cm": 7.4, "states at the Fermi level, per eV and atom": 0.28, "the perfect crystal's states there": 0.24}, "PBEsol": {"the residual resistivity, in µΩ·cm": 88.0, "the same from each cell alone, µΩ·cm": [87.1, 99.1, 77.7], "the same from η of 0.2 to 0.6 eV, µΩ·cm": 104, "the same for the perfect crystal, which should give zero, µΩ·cm": 8.7, "states at the Fermi level, per eV and atom": 0.31, "the perfect crystal's states there": 0.26}, "LDA": {"the residual resistivity, in µΩ·cm": 89.3, "the same from each cell alone, µΩ·cm": [88.1, 101, 78.9], "the same from η of 0.2 to 0.6 eV, µΩ·cm": 105, "the same for the perfect crystal, which should give zero, µΩ·cm": 9.2, "states at the Fermi level, per eV and atom": 0.31, "the perfect crystal's states there": 0.26}}, "the methods' range, as % of their mean": 2, "the resistivity over the number of defects for each 100 of all the sites, µΩ·cm": {"r²SCAN": 30, "PBEsol": 29, "LDA": 29}, "each element's rough share of the states at the Fermi level within the atoms' spheres, in r²SCAN, %": {"Ti": 82, "Si": 17, "O": 1}, "cells with as many guests that began elsewhere (each has its own random arrangements)": {"begun at the place that a later DFT search found": {"r²SCAN": {"their mean energy over these cells', eV for each guest": -0.19, "the residual resistivity, in µΩ·cm": 73.0}, "PBEsol": {"their mean energy over these cells', eV for each guest": -0.19, "the residual resistivity, in µΩ·cm": 74.1}, "LDA": {"their mean energy over these cells', eV for each guest": -0.18, "the residual resistivity, in µΩ·cm": 74.2}}}, "the relaxed cells, in PBEsol": {"density, g/cm³": 4.08, "the perfect crystal's density, g/cm³": 4.13, "swelling over the perfect crystal with as many sites, % by volume (unsure by 0.5 points or more)": 2.6, "a guest's mean number of host atoms within 1.25 times its distance from the second nearest": {"Si": 1.8, "Ti": 3.0}, "the largest principal strain of any cell against the perfect crystal, at equal volumes, % (unsure by up to 2 points)": 0.9, "rms move of the atoms from their sites, Å": 0.11, "shortest and typical distance from an atom of the first element to the nearest of the second, Å": {"O–O": [2.39, 4.36], "O–Ti": [2.0, 2.05], "O–Si": [1.66, 1.67], "Ti–Ti": [3.22, 3.29], "Ti–Si": [2.38, 2.55], "Si–Si": [2.38, 2.5]}}, "the first cell": {"vectors, Å": [[1.808, -6.753, -10.712], [14.257, -0.053, 3.57], [0.054, -13.48, 7.133]], "atoms, Å": [["O", 2.28, -7.31, 2.63], ["O", 5.9, -6.1, 0.92], ["O", 7.56, -12.88, -2.6], ["O", 3.24, -14.09, 2.67], ["O", 10.45, -14.18, -4.55], ["O", 6.76, -14.15, 2.64], ["Si", 3.58, -7.54, -8.02], ["Si", 3.62, -19.41, -2.66], ["Si", 3.63, -16.89, -0.91], ["Si", 1.77, -3.34, 0.9], ["Si", 3.58, -7.55, -4.45], ["Si", 3.58, -5.93, -6.24], ["Si", 3.6, -3.43, -4.47], ["Si", 3.57, -10.08, -6.25], ["Si", 3.56, -7.46, -0.82], ["Si", 3.55, -5.93, -2.69], ["Si", 3.56, -3.38, -0.9], ["Si", 3.57, -10.08, -2.66], ["Si", 3.93, -7.47, 2.61], ["Si", 3.5, -5.62, 0.81], ["Si", 5.34, -10.04, -8.02], ["Si", 3.57, -10.03, 0.93], ["Si", 5.38, -14.23, -4.45], ["Si", 5.39, -12.56, -6.19], ["Si", 5.34, -10.07, -4.45], ["Si", 3.58, -10.06, 4.45], ["Si", 5.39, -14.27, -0.92], ["Si", 5.19, -12.6, -2.67], ["Si", 5.35, -10.12, -0.87], ["Si", 5.42, -16.87, -2.69], ["Si", 5.1, -14.38, 2.66], ["Si", 5.23, -12.62, 0.88], ["Si", 5.39, -10.13, 2.68], ["Si", 5.44, -16.85, 0.87], ["Si", 5.43, -14.31, 6.26], ["Si", 5.3, -12.64, 4.5], ["Si", 5.38, -10.15, 6.24], ["Si", 5.38, -3.36, -2.69], ["Si", 7.16, -7.57, -8.04], ["Si", 5.4, -12.68, 8.03], ["Si", 7.22, -16.93, -0.92], ["Si", 5.33, -3.3, 0.89], ["Si", 7.16, -7.57, -4.47], ["Si", 7.16, -5.96, -6.25], ["Si", 7.24, -16.95, 2.66], ["Si", 7.14, -10.07, -6.24], ["Si", 7.29, -7.65, -0.97], ["Si", 7.17, -5.96, -2.68], ["Si", 7.15, -3.42, -0.87], ["Si", 7.12, -10.05, -2.66], ["Si", 7.32, -7.68, 2.76], ["Si", 7.56, -6.02, 0.91], ["Si", 7.13, -3.4, 2.67], ["Si", 7.19, -10.15, 0.91], ["Si", 8.78, -14.3, -4.52], ["Si", 7.02, -5.85, 4.38], ["Si", 8.92, -10.14, -4.47], ["Si", 7.19, -10.14, 4.46], ["Si", 9.14, -14.47, -0.88], ["Si", 9.21, -12.67, -2.62], ["Si", 8.94, -10.2, -0.93], ["Si", 9.01, -16.93, -2.73], ["Si", 9.15, -14.42, 2.68], ["Si", 8.99, -12.8, 0.88], ["Si", 8.98, -10.22, 2.66], ["Si", 9.02, -16.93, 0.86], ["Si", 9.02, -14.35, 6.25], ["Si", 9.0, -12.76, 4.43], ["Si", 9.0, -10.26, 6.22], ["Si", 8.95, -3.42, -2.68], ["Si", 10.74, -7.6, -8.04], ["Si", 8.97, -12.73, 8.02], ["Si", 10.79, -16.95, -0.91], ["Si", 8.93, -3.42, 0.91], ["Si", 10.74, -7.61, -4.48], ["Si", 10.73, -6.0, -6.25], ["Si", 10.79, -16.93, 2.68], ["Si", 10.72, -10.12, -6.24], ["Si", 10.74, -7.6, -0.91], ["Si", 10.75, -6.01, -2.71], ["Si", 10.72, -3.42, -0.88], ["Si", 10.73, -10.15, -2.7], ["Si", 10.77, -7.61, 2.64], ["Si", 10.72, -5.99, 0.89], ["Si", 10.71, -3.4, 2.69], ["Si", 10.74, -10.19, 0.86], ["Si", 10.91, -7.68, 6.25], ["Si", 10.77, -6.04, 4.48], ["Si", 12.51, -10.16, -4.48], ["Si", 10.77, -10.23, 4.43], ["Si", 12.57, -14.37, -0.89], ["Si", 12.53, -12.78, -2.71], ["Si", 12.52, -10.16, -0.92], ["Si", 10.76, -10.21, 8.04], ["Si", 12.56, -14.35, 2.66], ["Si", 12.55, -12.76, 0.87], ["Si", 12.51, -10.18, 2.63], ["Si", 12.56, -16.95, 0.89], ["Si", 12.56, -14.34, 6.25], ["Si", 12.54, -12.75, 4.45], ["Si", 12.53, -10.18, 6.24], ["Si", 12.55, -16.93, 4.46], ["Si", 12.47, -0.85, 2.7], ["Si", 12.53, -12.74, 8.04], ["Si", 14.33, -16.93, -0.87], ["Si", 12.48, -3.43, 0.9], ["Si", 14.28, -7.61, -4.46], ["Si", 14.27, -6.0, -6.23], ["Si", 14.33, -16.93, 2.67], ["Si", 12.48, -3.41, 4.46], ["Si", 14.28, -7.6, -0.9], ["Si", 14.27, -6.0, -2.68], ["Si", 14.27, -3.44, -0.89], ["Si", 14.28, -10.15, -2.68], ["Si", 14.24, -7.59, 2.64], ["Si", 14.25, -5.98, 0.88], ["Si", 14.26, -3.42, 2.69], ["Si", 14.29, -10.17, 0.87], ["Si", 14.12, -7.63, 6.25], ["Si", 14.23, -6.0, 4.47], ["Si", 1.79, -10.09, -8.03], ["Si", 14.27, -10.18, 4.42], ["Si", 1.82, -14.29, -4.45], ["Si", 1.79, -12.7, -6.27], ["Si", 1.8, -10.08, -4.47], ["Si", 14.28, -10.16, 8.06], ["Si", 1.8, -14.26, -0.93], ["Si", 1.79, -12.67, -2.71], ["Si", 1.8, -10.08, -0.89], ["Si", 1.85, -16.87, -2.66], ["Si", 1.54, -14.27, 2.68], ["Si", 1.72, -12.61, 0.83], ["Si", 1.76, -10.12, 2.68], ["Si", 1.85, -16.86, 0.9], ["Si", 1.8, -14.26, 6.28], ["Si", 1.74, -12.6, 4.53], ["Si", 3.63, -16.85, -4.46], ["Si", 1.79, -3.36, -2.69], ["Ti", 1.79, -5.28, 2.69], ["Ti", 3.6, -14.88, -2.68], ["Ti", 3.54, -12.06, -4.48], ["Ti", 3.61, -14.91, 0.72], ["Ti", 3.51, -12.07, -0.89], ["Ti", 3.62, -14.88, 4.62], ["Ti", 3.5, -12.0, 2.69], ["Ti", 3.55, -1.36, 0.88], ["Ti", 3.57, -12.1, 6.26], ["Ti", 5.36, -8.09, -6.24], ["Ti", 5.42, -18.87, -0.9], ["Ti", 5.36, -8.1, -2.65], ["Ti", 5.36, -5.38, -4.46], ["Ti", 5.52, -8.16, 0.85], ["Ti", 5.33, -5.36, -0.94], ["Ti", 5.39, -8.13, 4.46], ["Ti", 5.22, -5.25, 2.72], ["Ti", 7.25, -14.95, -2.64], ["Ti", 7.07, -12.02, -4.47], ["Ti", 7.31, -14.94, 0.79], ["Ti", 7.03, -12.11, -0.8], ["Ti", 7.29, -14.92, 4.5], ["Ti", 7.13, -12.12, 2.67], ["Ti", 7.16, -1.41, 0.89], ["Ti", 7.18, -12.17, 6.21], ["Ti", 8.94, -8.14, -6.26], ["Ti", 9.01, -18.91, -0.91], ["Ti", 8.99, -8.16, -2.71], ["Ti", 8.95, -5.42, -4.47], ["Ti", 9.0, -8.21, 0.88], ["Ti", 9.0, -5.4, -0.96], ["Ti", 9.11, -8.26, 4.38], ["Ti", 8.99, -5.39, 2.77], ["Ti", 10.87, -14.99, -2.65], ["Ti", 10.7, -12.09, -4.54], ["Ti", 10.84, -14.97, 0.89], ["Ti", 10.79, -12.16, -0.86], ["Ti", 10.82, -14.93, 4.47], ["Ti", 10.79, -12.19, 2.64], ["Ti", 10.72, -1.44, 0.9], ["Ti", 10.77, -12.19, 6.24], ["Ti", 12.52, -8.17, -6.25], ["Ti", 12.56, -18.93, -0.89], ["Ti", 12.51, -8.17, -2.69], ["Ti", 12.51, -5.43, -4.46], ["Ti", 12.51, -8.19, 0.85], ["Ti", 12.49, -5.41, -0.9], ["Ti", 12.51, -8.21, 4.41], ["Ti", 12.49, -5.4, 2.68], ["Ti", 14.33, -14.96, -2.64], ["Ti", 14.29, -12.14, -4.46], ["Ti", 14.32, -14.95, 0.89], ["Ti", 14.29, -12.15, -0.92], ["Ti", 14.3, -14.94, 4.42], ["Ti", 14.28, -12.15, 2.64], ["Ti", 14.29, -14.93, 8.08], ["Ti", 14.28, -12.14, 6.25], ["Ti", 16.05, -8.17, -6.23], ["Ti", 14.28, -12.15, 9.85], ["Ti", 1.8, -8.11, -6.24], ["Ti", 1.79, -5.38, -8.02], ["Ti", 1.8, -8.1, -2.67], ["Ti", 1.78, -5.37, -4.46], ["Ti", 1.67, -8.13, 0.84], ["Ti", 1.73, -5.35, -0.91], ["Ti", 1.74, -8.11, 4.49]]}, "notes_on_the_results": {"doubts": ["The perfect crystal should give zero, but gives 8.7 µΩ·cm in PBEsol and 9.2 µΩ·cm in LDA, as the fit can take low transitions between a crystal's own bands for scattering. This value may be too high by about as much."]}, "run_times": ["relaxations with the learned potential PET-MAD, and not DFT, 5 runs (55 to 204 atoms): 38 to 69 s each on 4 vCPUs (AMD EPYC).", "PBEsol relaxation, in VASP, 5 runs (198 to 204 atoms): 914 to 6,572 s each on 32 vCPUs (AMD EPYC, Intel Xeon).", "r²SCAN single point with optical matrix elements, in VASP, 6 runs (198 to 204 atoms): 2,067 to 3,694 s each on 32 vCPUs (AMD EPYC).", "PBEsol single point with optical matrix elements, in VASP, 6 runs (198 to 204 atoms): 908 to 2,007 s each on 32 vCPUs (AMD EPYC, Intel Xeon).", "LDA single point with optical matrix elements, in VASP, 6 runs (198 to 204 atoms): 1,005 to 2,370 s each on 32 vCPUs (AMD EPYC, Intel Xeon)."]}